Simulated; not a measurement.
{"formula": "YNi2AsN", "space_group": "Cmcm", "property": "orbital make-up of the electronic states", "method": {"name": "r²SCAN, with Löwdin's projections of the states", "program": "our DFT code", "known_error": "In our tests on 61 crystals, our DFT code and VASP agreed within 0.05 eV on a centre and 1 point on a share nine times in ten, but another choice of orbitals often changes a share by 10 to 60% of itself, and typically moves a centre by 0.1 eV, or by 0.3 for an early metal's d and 0.7 for a metal's p."}, "notes": ["Our DFT code projects the states on free atoms' orbitals, made orthogonal by Löwdin's method, and our own script averages over energy, so counts and shares are approximate.", "A shell's centre is the mean energy of the middle 80% of its filled states, over all its element's atoms, and its marks are the means around their 10% and 90% points. Its count includes its share of the bonds, so a formally empty shell has one too.", "What a shell has below the lowest energy that is counted, as in the 2s bands of N, O and F, is left out, so its count can be short.", "Energies are from the Fermi level, and states are counted down to −12 eV, or −17 for As 4s. A shell may have gaps between its marks, so its centre is a mean and needn't be a level. Weight in a distant band can pull a mark far out, and the centre too.", "Densities of states are of both spins, and are converged to about 5%, except beside narrow peaks and in dips. Those at the Fermi level are averaged over about 0.1 eV, so beside a steep edge they take in its tail.", "The rest of the states lies in shells that aren't named, such as most elements' outer s, or in no orbital, as between the atoms. Most metals' empty p shells aren't projected on, so their neighbours' counts and shares take in part of that weight.", "The d shell of Y is wide enough to take in part of the neighbours' states, so its weight in the filled states and at the Fermi level can be too high."], "values": {"filled_shells": {"Y 4d": {"electrons_per_atom": 1.7, "centre_eV": -3.14, "lower_mark_eV": -5.8, "upper_mark_eV": -0.7}, "Ni 3d": {"electrons_per_atom": 8.8, "centre_eV": -2.32, "lower_mark_eV": -4.6, "upper_mark_eV": -0.8}, "As 4s": {"electrons_per_atom": 1.6, "centre_eV": -12.65, "lower_mark_eV": -13.4, "upper_mark_eV": -8.6}, "As 4p": {"electrons_per_atom": 3.8, "centre_eV": -4.99, "lower_mark_eV": -6.8, "upper_mark_eV": -2.0}, "N 2p": {"electrons_per_atom": 4.2, "centre_eV": -3.9, "lower_mark_eV": -5.6, "upper_mark_eV": -0.9}}, "states_at_the_fermi_level_per_eV_per_atom": 0.59, "mean_states_per_eV_per_atom_in_ranges_from_the_fermi_level": {"−1.5 to 0 eV": 0.79, "−0.3 to 0 eV": 0.49, "0 to 0.3 eV": 0.5, "0 to 1.5 eV": 0.37}, "shares_at_the_fermi_level_percent": {"Ni 3d": 58, "As 4p": 17, "N 2p": 11, "Y 4d": 6, "As 4s": 2, "the rest": 6}, "states_at_the_fermi_level_per_eV_per_atom_of_its_element": {"Y 4d": 0.18, "Ni 3d": 0.86, "As 4s": 0.045, "As 4p": 0.51, "N 2p": 0.32}}, "structure": {"cell": {"a": 3.455, "b": 11.532, "c": 6.75}, "sites": [["Y", "4c", 0, 0.4724, 0.25], ["Ni", "8f", 0, 0.1649, 0.0489], ["As", "4c", 0, 0.7379, 0.25], ["N", "4a", 0, 0, 0]], "relaxed_in": "r²SCAN", "starting_structure": "a calculated one from the Alexandria database"}, "ground_state": {"method": "r²SCAN", "program": "our DFT code", "energy_above_hull_meV_per_atom": 50, "magnetic_order": "none"}, "notes_on_the_results": {"notes": ["Within 1.5 eV of the Fermi level the density of states, per eV and atom and averaged over about 0.1 eV, is highest (1.22) at −0.85 eV. Within 1.5 eV of the Fermi level it is lowest (0.19) at the upper end of that range."]}, "run_times": {"this_property": ["Our DFT code, r²SCAN single point with density of states (10 atoms, 726 k-points, 4,000-point k-mesh for the density of states): 40 s on 16 vCPUs (AMD EPYC)."]}}